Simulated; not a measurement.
{"formula": "Rb3HSe2O8", "space_group": "C2/c", "property": "Bader charges", "method": {"name": "r²SCAN, with Bader's analysis of the density", "program": "our DFT code", "known_error": "In our tests on over 100 crystals, our DFT code's and VASP's mean charges of an element differed by 0.01 e in the median, and by about 0.3 e at most, in perchlorates, where our DFT code's match a calculation with all the electrons."}, "notes": ["A Bader charge is not an oxidation state: in a salt it's usually smaller, and in an alloy it also counts how the atoms share the space.", "Our own script averages the atoms' charges, and gives any maximum of the density on a bond between two like atoms of a non-metal or metalloid to those atoms.", "The remaining notes are on the crystal's structure and ground state.", "The gap in r²SCAN is typically 20 to 30% too narrow, by our tests."], "structure": {"cell": {"a": 15.453, "b": 6.104, "c": 10.458, "beta": 102.92}, "sites": [["Rb", "4e", 0, 0.2437, 0.25], ["Rb", "8f", 0.1931, 0.269, 0.6521], ["H", "4a", 0, 0, 0], ["Se", "8f", 0.1168, 0.2232, 0.9637], ["O", "8f", 0.0059, 0.1706, 0.9429], ["O", "8f", 0.1275, 0.4519, 0.8883], ["O", "8f", 0.1555, 0.2396, 0.1225], ["O", "8f", 0.1578, 0.0129, 0.9004]], "relaxed_in": "r²SCAN", "starting_structure": "a calculated one from the Materials Project"}, "values": {"mean_charges_e": {"Rb": 0.9, "H": 0.63, "Se": 2.93, "O": -1.15}, "mean_basin_volumes_Å3": {"Rb": 25.8, "H": 1.2, "Se": 8.6, "O": 18.0}}, "ground_state": {"method": "r²SCAN", "program": "our DFT code", "energy_above_hull_meV_per_atom": 0, "magnetic_order": "none"}, "run_times": {"this_property": ["Our DFT code, r²SCAN single point with Bader charges (28 atoms, 100 k-points): 19 s on 16 vCPUs (AMD EPYC)."]}}